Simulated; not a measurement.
{"formula": "NbO(AsO4)", "space_group": "P4/n", "property": "point defect", "of": {"defect": "F on O's site", "site": ["O", "2c", 0.25, 0.25, 0.7257]}, "method": {"name": "HSE06 supercell at one k-point, with the atoms held where r²SCAN left them after a search in PBEsol, and corrected for its size", "program": "VASP 6.6.1, with our DFT code for the band gap and the permittivities, and pydefect 0.10.1 for the correction"}, "notes": ["Only the nearest neighbours are listed, so longer bonds may be left out.", "In such a compound of Nb, HSE06's gap may be too wide as well as too narrow, and the levels' depths err with it.", "The remaining notes are on the crystal's structure and ground state.", "In a wide-gap oxide of Ti, V, Nb, Ta, Mo or W, the gap in r²SCAN is typically 0 to 15% below the measured edge of absorption, by our tests."], "caution": "Some of these results are doubtful; see the notes after them.", "values": {"host_band_gap_eV": 4.83, "stable_charges": [1, 0], "further_charges_may_be_stable": true, "transition_levels": [{"charges": "+1/0", "above_valence_band_eV": 3.83, "below_conduction_band_eV": 1.0}]}, "structure": {"origin_choice": 2, "cell": {"a": 6.569, "c": 4.083}, "sites": [["Nb", "2c", 0.25, 0.25, 0.2932], ["As", "2a", 0.25, 0.75, 0], ["O", "2c", 0.25, 0.25, 0.7257], ["O", "8g", 0.0464, 0.6974, 0.7675]], "relaxed_in": "r²SCAN", "starting_structure": "a calculated one, made by putting other elements into a structure from the Materials Project or the Crystallography Open Database and relaxing it with the learned potential PET-OMat"}, "ground_state": {"method": "r²SCAN", "program": "our DFT code", "energy_above_hull_meV_per_atom": 0, "magnetic_order": "none"}, "notes_on_the_results": {"notes": ["Charges from +1 to −1 were calculated, in a supercell of 84 atoms whose images lie 10.1 Å apart. There, at one mean-value k-point, away from Γ, VASP relaxed eight defect structures with PBEsol, and then, with r²SCAN, the best at each charge that the defect held. A relaxation stops, often at its first step in the second functional, once it is predicted to gain under 4 meV more in the first or 8 meV in the second, and that gain is counted. One that runs out of steps may have up to 50 meV left. The size correction (after Kumagai and Oba) uses a static permittivity of 7.8 to 16.2 by axis. Of two sites it is on the one that is lowest at a charge of +1, by 1.04 eV in PBEsol. Its other charges were started only there, and on another site its levels may differ.", "VASP then ran HSE06 on two of the defect's structures and on the perfect cell, with the atoms held. Those are the states that were stable in r²SCAN or might become so, and the hybrid hasn't tested any other charge. The valence-band top is the perfect cell's highest level, moved by r²SCAN's step from its k-point to the true top, and the gap of 4.8 eV is HSE06's by our DFT code.", "As the Fermi level rises through the gap, the defect's charge goes from +1 to 0. (+1/0) lies 3.83 eV above the valence-band top and 1.00 eV below the conduction-band bottom. No negative state was found to be stable in the gap (but no starting structure put a second electron into the first one's distortion).", "Counting from the valence-band top, the study from r²SCAN's energies, in the same gap, has (+1/0) at 4.02 eV. That study's energy at a charge of 0 isn't plain r²SCAN's, whose self-interaction tends to spread a carrier. The trapped electron's energy is taken from its orbital, as calculated in the same structure without that carrier.", "At a charge of +1, it has 2 Nb at 2.01 to 2.43 Å, where O had 2 Nb at 1.77 to 2.32 Å. At a charge of 0, with one unpaired electron and 70% of the atoms' spin on one Nb, it has 2 Nb at 2.07 to 2.29 Å, where O had 2 Nb at 1.77 to 2.32 Å.", "With self-interaction taken out, the study in r²SCAN traps an electron 0.82 eV from the conduction-band bottom, at a charge of 0. Methods can differ by half an eV or more on such a carrier, even on one structure.", "At a charge of −1 the extra electrons spread widely from each of the search's usual starting structures that settled in PBEsol, whose conduction band lies too low. So two distorted starting structures were relaxed again at a k-point where that band lies 0.42 eV higher. None gave a settled structure with those electrons localised in the gap. A DX centre isn't ruled out."], "on_the_method": {"known_error": "Twenty donors' levels were 0.13 eV from measured ones on average, but the eight deeper than 0.1 eV were 0.3 off and the worst 1.2."}}, "run_times": {"this_property": ["Our DFT code, r²SCAN single point (14 atoms, 48 k-points): 6 s on 4 vCPUs (AMD EPYC).", "Our DFT code, HSE06 single point with band energies (14 atoms, 45 k-points, bands at 2 k-points): 24 s on 16 vCPUs (Intel Xeon).", "Our DFT code, r²SCAN single point with band energies (14 atoms, 128 k-points, bands at 4 k-points): 11 s on 4 vCPUs (Intel Xeon).", "Our DFT code, r²SCAN DFPT Γ-point phonons, permittivity and Born charges with their ground state (14 atoms, 48 k-points, further k-points of its own for the field's response): 87 s on 4 vCPUs (AMD EPYC).", "pydefect, finite-size charge corrections, 14 runs: 2 to 4 s each on 4 vCPUs, summing to 38 s.", "Its runs, timed or not, include those on the perfect crystal, and the semilocal search for the defect's structures."]}}